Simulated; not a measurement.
{"reaction": "Ru(CO)4(PH3) → Ru(CO)4 + PH3", "what": "Loss of PH3 from tetracarbonyl(phosphine)ruthenium as a neutral molecule, in the gas", "ligands": {"CO": "carbonyl", "PH3": "phosphine"}, "about": "Each species is calculated as one uncharged molecule in vacuum, in its lowest form found, whatever its form in a real solid, liquid or vapour. Molecules are chosen to fill series, and some have never been made.", "series": ["Loss of L from Ru(CO)4L as a neutral molecule, in the gas"], "method": {"program": "The DFT code, in Gaussian basis sets, with all electrons and scalar relativity (X2C).", "structures": "Shapes, conformers and spins were searched with the learned potential OrbMol-v2. The lowest few of each spin were then relaxed in PBE0-D3(BJ), which also gave the harmonic vibrations. That used x2c-TZVPPall on C and H, and the energies' basis on other atoms.", "energies": "Single points on those structures, each with a search for lower electronic states, in x2c-TZVPPall (quadruple zeta from K on) with added diffuse functions, and with no counterpoise correction. Open shells are unrestricted, and so is a singlet where that lowers it. Each species has the spin that is lowest in ωB97M-V, which is the main method. ωB97M(2) is a double hybrid. Its second-order term can fail badly for a partly filled d shell, above all in the first row.", "CCSD(T)": "On restricted Hartree–Fock orbitals, in x2c-TZVPPall, plus MP2's change on going to x2c-QZVPPall with added diffuse functions. Hf to Hg instead have cc-pwCVTZ-PP and cc-pwCVQZ-PP, with core potentials. The valence is correlated, with any shells just under it, and the rest is frozen. It isn't extrapolated to a complete basis.", "thermal_terms": "An ideal gas at 1 bar, of rigid rotors with PBE0-D3(BJ)'s unscaled harmonic vibrations. The entropy of modes under about 100 cm⁻¹ is damped by Grimme's formula. Only one conformer counts, so entropies and free energies of floppy molecules are rough. All the methods share these terms, and the spin–orbit shift.", "charges_and_bond_orders": "Intrinsic charges and spin populations come from the DFT code's own form of intrinsic atomic orbitals, and bond orders are Wiberg–Mayer indices in similar orbitals.", "spin_orbit_coupling": "Its shift is that of self-consistent two-component PBE0, in a triple-zeta basis with spin–orbit core potentials on heavy atoms. A light degenerate radical has its first-order lowering instead, and a free F, Cl or Br atom has its hydride's shift plus that lowering (an atom's from the DFT code's built-in PBE atom)."}, "check_against_measurements": "On 25 measured binding enthalpies of neutral ligands (mostly CO on transition metals, and amines and ethers on group 13), ωB97M-V is off by a mean of 13 kJ/mol (12%), and misses the marks that were set beforehand. Its changes between like molecules are 52% off, and 23 of the 27 clear ones have the right sign. The other methods' mean errors are PBE0-D3(BJ) 14% (a miss), r²SCAN-D4 17% (a miss), ωB97M(2) 27% (a miss), CCSD(T) 9.9% on 18. CCSD(T)'s leaves out 2 cases with a free Cu atom or opposed spins, withheld by a rule made after this check showed that such values can be far off.", "check_of_the_search": "Of 139 random reactions that were searched again, with 2.5 times the effort and other random starts, 0 of 263 species and 2 of 32 saddles came out over 4 kJ/mol lower. The largest fall in a barrier was 41 kJ/mol (13%). The reaction enthalpies moved by a mean of 0.1 kJ/mol (0.04%). That leaves out 1 whose repeat hadn't ended.", "products_less_reactants": {"enthalpy_at_298_K_kJ_per_mol": {"ωB97M-V": 119.7, "PBE0-D3(BJ)": 127.4, "r²SCAN-D4": 121.8, "ωB97M(2)": 132.2, "CCSD(T)": 119.0}, "agreement": "The 5 values agree on its sign. They span 13 kJ/mol, or 11% of ωB97M-V's.", "its_parts_kJ_per_mol": {"ωB97M-V electronic energy": 128.7, "spin–orbit shift": 0.0, "PBE0-D3(BJ) zero-point energy": -11.1, "heating to 298 K": 2.1}, "PBE0-D3(BJ)_entropy_at_298_K_J_per_mol_K": 153, "ωB97M-V_Gibbs_energy_at_1_bar_kJ_per_mol": {"298 K": 74, "500 K": 42, "700 K": 10}, "D3(BJ)_dispersion's_part_of_PBE0's_value_kJ_per_mol": 16.1}, "the_broken_bond_in_PBE0-D3(BJ)": {"ligand": "PH3", "distances_Å": {"Ru–P": 2.334}, "bond_order": 0.41, "relaxed_force_constant_N_per_m": 144, "ligand's_intrinsic_charge_e": 0.17, "ligand's_Bader_charge_e": 0.17, "electronic_energy_to_part_the_unrelaxed_fragments_kJ_per_mol": 155, "their_relaxation_afterwards_kJ_per_mol": {"the rest": -17, "the ligand": -2}}, "ceilings_on_the_rate": {"method": "A rough ceiling, as no path was searched: the equilibrium constant, times the rate at which the two products would rejoin if every collision of hard spheres 5 Å across did so, and at most kT/h. A barrier to rejoining, a change of spin or the need to line up makes the real rate lower, perhaps by powers of ten. It's the forward rate alone, in the high-pressure limit, so a small molecule at a reactor's pressure can be far slower, and a surface far faster. The rates aren't checked against measurements, and an error of 10 kJ/mol changes one 8-fold at 300 °C. The methods share their entropies, whose error can be tenfold too, and isn't in the spread.", "200 °C": {"log10_of_the_rate_per_s": {"ωB97M-V": 4.8, "PBE0-D3(BJ)": 3.9, "r²SCAN-D4": 4.5, "ωB97M(2)": 3.4, "CCSD(T)": 4.8}, "spread_across_methods_in_powers_of_ten": 1.5, "in_ωB97M-V": {"set_by": "the products' parting", "ΔH_kJ_per_mol": 118, "log10_of_the_prefactor_of_exp(−ΔH/RT)_per_s": 17.8}}, "300 °C": {"log10_of_the_rate_per_s": {"ωB97M-V": 7.0, "PBE0-D3(BJ)": 6.3, "r²SCAN-D4": 6.9, "ωB97M(2)": 5.9, "CCSD(T)": 7.1}, "spread_across_methods_in_powers_of_ten": 1.2, "in_ωB97M-V": {"set_by": "the products' parting", "ΔH_kJ_per_mol": 117, "log10_of_the_prefactor_of_exp(−ΔH/RT)_per_s": 17.7}}, "400 °C": {"log10_of_the_rate_per_s": {"ωB97M-V": 8.7, "PBE0-D3(BJ)": 8.1, "r²SCAN-D4": 8.5, "ωB97M(2)": 7.7, "CCSD(T)": 8.7}, "spread_across_methods_in_powers_of_ten": 1.0, "in_ωB97M-V": {"set_by": "the products' parting", "ΔH_kJ_per_mol": 115, "log10_of_the_prefactor_of_exp(−ΔH/RT)_per_s": 17.6}}}, "species": [{"species": "Ru(CO)4(PH3)", "name": "tetracarbonyl(phosphine)ruthenium", "formula": "C4H3O4PRu", "spin": "singlet", "spins_tried": ["singlet", "triplet"], "starts_relaxed": {"by the learned potential": 22, "by DFT, until clearly higher": 6}, "in_PBE0-D3(BJ)": {"bonds_to_the_centre": [{"ligand": "CO", "count": 4, "distances_Å": {"Ru–C": 1.926}, "bond_order": 0.84, "relaxed_force_constant_N_per_m": 258, "ligand's_intrinsic_charge_e": -0.17}, {"ligand": "PH3", "count": 1, "distances_Å": {"Ru–P": 2.334}, "bond_order": 0.41, "relaxed_force_constant_N_per_m": 144, "ligand's_intrinsic_charge_e": 0.17}], "angles_degrees": {"C–Ru–C": [89, 131, 177], "C–Ru–P": [91, 114, 116]}, "centre's_charge_e": {"intrinsic": 0.36, "Bader": 0.56}, "dipole_moment_D": 3.51, "highest_filled_level_eV": -6.35, "orbital_gap_eV": 5.04, "zero_point_energy_kJ_per_mol": 160.1, "entropy_at_298_K_J_per_mol_K": 466, "strongest_harmonic_infrared_bands_[cm⁻¹,km/mol]": [[1028, 226], [2079, 1471], [2096, 285], [2108, 1561], [2186, 158]], "atoms_Å": "Ru 0.000 0.000 0.000; C 1.328 0.947 -1.024; O 2.085 1.508 -1.668; C -1.745 -0.639 -0.496; O -2.773 -1.001 -0.836; C -0.785 1.691 0.507; O -1.247 2.683 0.814; C 0.761 -1.671 -0.600; O 1.210 -2.658 -0.944; P 0.571 -0.466 2.215; H 1.822 -0.098 2.759; H -0.220 0.056 3.260; H 0.587 -1.804 2.663"}}, {"species": "Ru(CO)4", "name": "tetracarbonylruthenium", "formula": "C4O4Ru", "spin": "singlet", "spins_tried": ["singlet", "triplet"], "starts_relaxed": {"by the learned potential": 22, "by DFT, until clearly higher": 2}, "in_PBE0-D3(BJ)": {"bonds_to_the_centre": [{"ligand": "CO", "count": 2, "distances_Å": {"Ru–C": 1.939}, "bond_order": 0.83, "relaxed_force_constant_N_per_m": 220, "ligand's_intrinsic_charge_e": -0.02}, {"ligand": "CO", "count": 2, "distances_Å": {"Ru–C": 1.909}, "bond_order": 0.94, "relaxed_force_constant_N_per_m": 242, "ligand's_intrinsic_charge_e": -0.09}], "angles_degrees": {"C–Ru–C": [92, 141, 168]}, "centre's_charge_e": {"intrinsic": 0.21, "Bader": 0.61}, "dipole_moment_D": 0.98, "highest_filled_level_eV": -6.85, "orbital_gap_eV": 3.72, "zero_point_energy_kJ_per_mol": 86.2, "entropy_at_298_K_J_per_mol_K": 409, "strongest_harmonic_infrared_bands_[cm⁻¹,km/mol]": [[395, 57], [592, 73], [613, 57], [2081, 1860], [2114, 2172]], "atoms_Å": "Ru 0.000 0.000 0.000; C -1.089 0.712 1.438; O -1.777 1.059 2.270; C 1.419 -0.431 1.202; O 2.346 -0.505 1.862; C -0.561 1.379 -1.195; O -0.722 2.298 -1.850; C 0.827 -1.002 -1.440; O 1.247 -1.646 -2.273"}}, {"species": "PH3", "name": "phosphine", "formula": "H3P", "smiles": "P", "spin": "singlet"}], "run_times": ["search over shapes, conformers and spins, with the learned potential OrbMol-v2, 3 runs (4 to 13 atoms): 8 to 71 s each on 4 vCPUs (AMD EPYC).", "PBE0-D3(BJ) relaxations and vibrations, in the DFT code (13 atoms): 553 s on 8 vCPUs (AMD EPYC).", "single points in four functionals, with PBE0's charges and bond orders, in the DFT code (13 atoms): 96 s on 8 vCPUs (AMD EPYC).", "PBE0-D3(BJ) relaxations and vibrations, in the DFT code, 2 runs (4 to 9 atoms): 8 to 430 s each on 4 vCPUs (AMD EPYC).", "single points in four functionals, with PBE0's charges and bond orders, in the DFT code, 3 runs (4 to 9 atoms): 8 to 379 s each on 4 vCPUs (AMD EPYC, Intel Xeon).", "PBE0-D3(BJ) relaxation along soft imaginary modes, and vibrations, in the DFT code (9 atoms): 1,158 s on 4 vCPUs (Intel Xeon).", "PBE0 single points without and with spin–orbit coupling, in the DFT code, 3 runs (4 to 13 atoms): 3 to 28 s each on 4 vCPUs (AMD EPYC, Intel Xeon).", "CCSD(T) in a triple-zeta basis, and MP2 in a quadruple-zeta one, in the DFT code, 2 runs (9 to 13 atoms): 117 to 333 s each on 16 vCPUs (AMD EPYC).", "CCSD(T) in a triple-zeta basis, and MP2 in a quadruple-zeta one, in the DFT code (4 atoms): 4 s on 4 vCPUs (AMD EPYC).", "PBE0-D3(BJ) single points of the two unrelaxed fragments, in the DFT code (9 atoms): 11 s on 4 vCPUs (AMD EPYC)."]}